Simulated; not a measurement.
{"formula": "Bi2MgMnSe4Br2", "space_group": "C2/m", "property": "refractive index and optical absorption", "method": {"name": "r²SCAN+rVV10 by independent particles, moved to HSE06's gap, without excitons, local fields, phonons or spin–orbit coupling", "program": "dft", "known_error": "We have no test on magnets, and in our tests on 54 other crystals with direct gaps over 1.2 eV, it missed the refractive index measured below the gap by 3% on average."}, "notes": ["In a magnet one shift for all transitions is crude, and those within an ion's own shell, which colour many such crystals, are missing. If p, d or f levels of Bi form a band edge, spin–orbit coupling mixes them, which can brighten a weak or forbidden transition, though not one that parity forbids, and can shrink the spread between polarisations.", "The onsets share the error of HSE06's gap. In our tests on 44 magnetic insulators of 3d metals, HSE06 missed the measured gap, mostly an edge of absorption, by 0.7 eV on average, and was usually too wide.", "The remaining notes are on the crystal's structure and ground state.", "A non-collinear magnetic order, of which none was calculated, may be lower.", "Without spin–orbit coupling, the gap in r²SCAN+rVV10 of a compound of Pb, Bi or Po can be far wider than the real one, as it is in PbTe and Bi₂Te₃.", "With spin–orbit coupling a gap in r²SCAN+rVV10 is usually too narrow, so it needn't be nearer the real one than the gap without.", "r²SCAN+rVV10 can choose the wrong magnetic order, or give one to a crystal that really has none."], "caution": "Some of these results are doubtful; see the notes after them.", "values": {"refractive_index_at_long_wavelengths": 2.9, "electronic_permittivity": 8.4, "refractive_index_at_589_nm": 3.31, "refractive_index_at_589_nm_by_polarisation": {"at 20° from c": 2.95, "at 25° from a": 3.45, "at 15° from b": 3.5}, "birefringence_at_long_wavelengths": 0.359, "birefringence_at_589_nm": 0.55, "abbe_number": null, "onset_of_direct_absorption_at_1_per_μm_eV": 2.28, "onset_above_band_gap_eV": 0.29, "onset_of_direct_absorption_at_10_per_μm_eV": 2.65, "direct_absorption_at_589_nm_per_μm": 0.028, "efficiency_of_an_ideal_solar_cell_0.5_μm_thick_by_direct_absorption_percent": 14.7}, "structure": {"cell": {"a": 13.01, "b": 4.014, "c": 9.921, "beta": 90.58}, "sites": [["Bi", "4i", 0.2821, 0, 0.3016], ["Mg", "2a", 0, 0, 0], ["Mn", "2c", 0, 0, 0.5], ["Se", "4i", 0.0722, 0, 0.747], ["Se", "4i", 0.3641, 0, 0.5559], ["Br", "4i", 0.3683, 0, 0.9343]], "relaxed_in": "r²SCAN+rVV10", "starting_structure": "a calculated one from the Open Quantum Materials Database"}, "ground_state": {"method": "r²SCAN+rVV10", "program": "dft", "energy_above_hull_meV_per_atom": 7, "magnetic_order": "antiferromagnetic"}, "notes_on_the_results": {"notes": ["Every transition is moved up by 0.60 eV, which makes the least direct gap 2.04 eV, as in HSE06. The band gap in HSE06 is 1.99 eV, and without phonons nothing is absorbed between the two.", "The transition across r²SCAN+rVV10's least direct gap is forbidden or nearly so: its Kane energy 2|p|²/m is under 0.01 eV. The first transition at that point whose mean Kane energy is 1 eV or more lies 0.68 eV higher.", "Some polarisation reaches 1 per μm at 2.23 eV, and at 2.50 eV all of them do, a spread of 0.27 eV. The first polarisation lies at 46° from a and the last at 24° from c, 69° apart.", "Up to 9 eV, the mean ε₂, smoothed by 0.1 eV, has a peak of 14 at 4.7 eV.", "Light of 589 nm lies above the direct gap, so the index there is the real part of a complex one, which we haven't tested and which can change fast with the wavelength. The mean index rises by 0.5146 from 656 to 486 nm, for an Abbe number of 4.5, which doesn't count, since the crystal absorbs at or near those wavelengths.", "Sunlight (AM1.5G) offers 14.7 mA/cm² above the band gap of 1.99 eV, of which a film 500 nm thick on a mirror, with no reflection at its front, absorbs 9.5. With only the radiative loss of a perfect absorber with that gap, a film's efficiency would be 14.7%.", "Spin–orbit coupling, which is left out, narrows the band gap by an estimated 0.49 eV, and may move the onsets by as much. The absorption at 589 nm could then be much stronger. A solar cell's efficiency could be far from this one.", "The remaining notes are on the crystal's structure and ground state.", "In rougher runs, whose k-points may differ, another magnetic order lies only 1.1 meV per Mn above the one that is given, and has a gap in r²SCAN+rVV10 that is about 0.3 eV wider.", "The ground state's band edges weren't searched for again with spin–orbit coupling, so its gap with that may be too wide."]}, "run_times": {"this_property": ["HSE06 single point with band energies (20 atoms, 18 k-points, bands at 9 k-points, spin-polarised): 51 s on 32 vCPUs (Intel Xeon).", "r²SCAN+rVV10 single point with independent-particle optics (20 atoms, 96 k-points, 237 bands, k·p interpolation between the k-points, spin-polarised): 3.2 min on 16 vCPUs (Intel Xeon).", "r²SCAN+rVV10 single point with independent-particle optics (20 atoms, 96 k-points, 1 k-point for the optics, 41 empty bands, spin-polarised): 1.7 min on 16 vCPUs (Intel Xeon).", "Together these used 1.8 vCPU-hours."]}}